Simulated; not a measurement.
{"formula": "Y2Pt4AuGa3", "space_group": "P-4m2", "property": "relaxed structure and formation energy", "method": {"name": "r²SCAN", "program": "our DFT code", "known_error": "On alloys and other crystals with few anions or none in our tests, it missed measured formation enthalpies by 0.05 eV per atom and volumes by 1.5% on average. Its competing phases and elements may have used any of our builds. Put on one zero, their energies agreed within 0.13 meV per atom in nine of ten, but about one magnetic run in fifty ended in another state."}, "notes": ["A learned potential took the relaxation's first steps, and DFT finished it. No distortion of lower symmetry was looked for, except any that an order of spins or orbitals brings, so the crystal may be unstable against one.", "The values with spin–orbit coupling rest on a further run, with no atom moved. All the others leave it out. In our tests on six compounds, our DFT code and VASP differed by 0.01 eV per atom on average in the coupling's effect on the formation energy.", "The hull is built from a list of measured and predicted phases of these elements, in the same method. Most of those were relaxed by a learned potential and then loosely by DFT, which in a few left the potential's cell as it was.", "In our tests the cohesive energies of 22 transition metals missed by 0.4 eV per atom on average, and a compound carries its elements' errors in proportion.", "The states at the Fermi level are averaged over about 0.1 eV.", "A label such as Pt1 counts that element's sites, in the structure's order.", "The formation energy is relative to hcp Y (ferromagnetic in r²SCAN, unlike the real metal; the moments lower that metal by about 40 meV per Y atom), fcc Pt, fcc Au and α-Ga.", "Our list of phases has no other structure of this formula, so none was compared."], "structure": {"cell": {"a": 4.013, "c": 11.571}, "sites": [["Y", "2g", 0, 0.5, 0.2557], ["Pt", "1a", 0, 0, 0], ["Pt", "1b", 0.5, 0.5, 0], ["Pt", "2g", 0, 0.5, 0.6618], ["Au", "1c", 0.5, 0.5, 0.5], ["Ga", "1d", 0, 0, 0.5], ["Ga", "2g", 0, 0.5, 0.8711]], "relaxed_in": "r²SCAN", "before_relaxation": {"source": "a calculated one from the Alexandria database", "space_group": "P-4m2", "cell": {"a": 4.016, "c": 11.829}, "sites": [["Y", "2g", 0, 0.5, 0.2536], ["Pt", "1a", 0, 0, 0], ["Pt", "1b", 0.5, 0.5, 0], ["Pt", "2g", 0, 0.5, 0.6634], ["Au", "1c", 0.5, 0.5, 0.5], ["Ga", "1d", 0, 0, 0.5], ["Ga", "2g", 0, 0.5, 0.8704]]}}, "values": {"formation_energy_eV_per_atom": -0.959, "energy_above_hull_meV_per_atom": 63, "cohesive_energy_eV_per_atom": 5.25, "band_gap_eV": 0.0, "states_at_fermi_level_per_eV_per_atom": 0.39, "unenhanced_sommerfeld_coefficient_mJ_per_K2_per_mol_of_atoms": 0.91, "density_g_per_cm3": 12.16, "volume_Å3_per_atom": 18.64, "magnetic_order": "none", "formation_energy_with_spin_orbit_eV_per_atom": -0.941, "band_gap_with_spin_orbit_eV": 0.0, "states_at_fermi_level_with_spin_orbit_per_eV_per_atom": 0.4, "dimensions_of_bonding": 3, "is_polar": false, "nearest_neighbours_Å": {"Pt–Ga": 2.42, "Pt–Au": 2.74, "Y–Pt": 2.99}, "neighbours": {"Y": "8 Pt (4 at 2.99 and 4 at 3.58 Å), 6 Ga (4 at 3.19 and 2 at 3.47 Å) and 2 Au at 3.47 Å", "Pt1 and Pt2": "4 Ga at 2.50 Å, 4 Pt at 2.84 Å and 4 Y at 3.58 Å", "Pt3": "3 Ga (1 at 2.42 and 2 at 2.74 Å), 2 Au at 2.74 Å and 4 Y at 2.99 Å", "Au": "4 Pt at 2.74 Å, 4 Ga at 2.84 Å and 4 Y at 3.47 Å [distorted cuboctahedron]", "Ga1": "4 Pt at 2.74 Å, 4 Au at 2.84 Å and 4 Y at 3.47 Å [distorted cuboctahedron]", "Ga2": "5 Pt (1 at 2.42 and 4 at 2.50 Å) and 4 Y at 3.19 Å"}, "lowest_mixture_of_other_formulas": [{"formula": "YPt3Ga2", "space_group": "P6_3/mmc", "share_of_atoms": 0.467, "formation_energy_eV_per_atom": -1.028, "structure_is_from": "Alexandria"}, {"formula": "Y4Pt7Ga6", "space_group": "Im-3m", "share_of_atoms": 0.378, "formation_energy_eV_per_atom": -1.127, "structure_is_from": "our own calculations"}, {"formula": "YAu3", "space_group": "Pmmn", "share_of_atoms": 0.133, "formation_energy_eV_per_atom": -0.759, "structure_is_from": "the Materials Project"}, {"formula": "PtGa", "space_group": "P6_3/mmc", "share_of_atoms": 0.022, "formation_energy_eV_per_atom": -0.708, "structure_is_from": "Alexandria"}], "energy_above_that_mixture_meV_per_atom": 63}, "notes_on_the_results": {"notes": ["No lower state came from starting with parallel or opposed spins."]}, "run_times": {"relaxation_and_ground_state": ["The learned potential PET-MAD, first guess at the structure, which DFT may not use (10 atoms): 16 s on 4 vCPUs (AMD EPYC).", "Our DFT code, r²SCAN single point, 10 runs (10 atoms): from 7 s (200 k-points, light settings) to 28 s (50 k-points, spin-polarised) on 4 vCPUs, summing to 2.8 min.", "Our DFT code, r²SCAN single point, 4 runs (20 atoms, spin-polarised, light settings): from 33 s (100 k-points) to 53 s (128 k-points) on 16 vCPUs (Intel Xeon), summing to 2.9 min.", "Our DFT code, r²SCAN relaxation (10 atoms, 196 k-points, 5 steps): 50 s on 4 vCPUs (Intel Xeon).", "Our DFT code, r²SCAN relaxation (10 atoms, 432 k-points, 5 steps): 19 s on 16 vCPUs (Intel Xeon).", "Our DFT code, r²SCAN single point with band energies (10 atoms, 256 k-points, bands at 115 k-points): 14 s on 16 vCPUs (Intel Xeon).", "Our DFT code, r²SCAN single point with density of states (10 atoms, 147 k-points, 1,176-point k-mesh for the density of states): 21 s on 4 vCPUs (AMD EPYC).", "Our DFT code, r²SCAN+SOC single point with density of states (10 atoms, 147 k-points, 1,176-point k-mesh for the density of states): 89 s on 16 vCPUs (Intel Xeon).", "Together these used 96 vCPU-minutes."]}}